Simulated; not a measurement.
{"property": "energy of a planar fault", "host": "BeO", "host_structure": "wurtzite", "fault": "I1 stacking fault on (0 0 0 1)", "condition": "−3% of normal strain", "series": ["The I1 stacking fault on (0 0 0 1) in wurtzite BeO, by normal strain"], "definition": "The energy is the excess over the perfect crystal, for each unit of the fault's area. The strain lies along the normal, with the plane's lattice held. Every functional's energy is at r²SCAN's constant normal stress, and counts the work done against that, which is most of the strain's effect, so their agreement on it says little.", "method": "r²SCAN, with plane waves and PAW, in a periodic cell of 46 atoms with no vacuum, and one fault in its 49 Å. The stacking defines the structure, so none was searched for. The atoms and the cell relaxed along the normal, keeping the threefold symmetry. The plane waves faded out smoothly about a cutoff of 540 eV, with Gaussian smearing of 0.01 eV, and energies are taken to zero width. It was relaxed on 10×10×1 (generalised) k-points, and its energy is on 17×17×1 (generalised). The DFT code's search for lower electronic states ran on each final structure, and included magnetic ones. HSE06, PBEsol and LDA repeated it as single points on r²SCAN's structures, at 510, 510 and 510 eV. The structures were scaled by 1.000 for PBEsol and 0.990 for LDA, which brings the pure host to that functional's own volume. HSE06 took the coarser mesh, and its energies add r²SCAN's change from that to the finer one. TASK gave band edges alone. There is no spin–orbit coupling, and no vibration or temperature. Neighbours are listed out to 2.00 Å, or to 1.22 times the nearest one's distance if that is more.", "known_errors": "Against measured intrinsic, I2 and single Shockley faults in 20 semiconductors, the median error was 10% (6 mJ/m²) in r²SCAN, 11% in HSE06, 18% in PBEsol and 29% in LDA. r²SCAN missed by a factor of 1.7 to 4.6 in ZnO, where it was low, and in GaN, InN, BeO, ZnS and ZnSe, where it was high. Other stackings' energies weren't checked. Cells half as long again moved 14 faults' energies by 1.2 mJ/m² (0.5%) on average, and at most by 9 (2.5%). The effect of strain or of carriers hasn't been checked against measurements.", "fault_energy_mJ_per_m2": {"r2SCAN": 48.1, "HSE06": 55.9, "PBEsol": 45.4, "LDA": 41.3}, "agreement": "The methods agree on the sign. They span 14.6, or 31% of their mean size.", "band_edges": {"about": "These are one-electron levels of the repeated cell, with no exciton. Each shift is from the perfect crystal's edge, aligned by the atoms' potentials midway between faults, and a narrowing over the gap means that the bands overlap. r²SCAN looked for the edges at the crystal's valleys and along lines of the plane's zone, and the other functionals took its best k-points, which are in the cell's first two reciprocal vectors. A share is a level's within 5 Å of a fault's middle, where 17% of the atoms lie. A level that the fault binds weakly or repels depends on the faults' spacing, and on the field that their steps of potential leave between them. A shift away from the gap comes from the repetition, and a lone fault has none. Against 12 measured falls of an exciton's energy at stacking faults, HSE06's narrowing had a median error of 23% (0.03 eV). It was within 15% for six of seven faults in 4H-SiC and 78% too large for the (4,1) fault, and 31 to 52% too small in GaN, ZnO and GaAs. Other boundaries' levels weren't checked. Cells half as long again moved five narrowings by 0.02 eV (14%) on average, and more than doubled 3C-SiC's, which is polar.", "HSE06": {"perfect_gap_eV": 9.788, "narrowing_eV": 0.035, "last_filled_level": {"shift_eV": 0.011, "share_near_a_fault": 0.19, "k_in_the_plane": [0.0, 0.0]}, "first_empty_level": {"shift_eV": -0.025, "share_near_a_fault": 0.25, "k_in_the_plane": [0.0, 0.0]}}, "r2SCAN": {"perfect_gap_eV": 8.763, "narrowing_eV": 0.035, "last_filled_level": {"shift_eV": 0.011, "share_near_a_fault": 0.2, "k_in_the_plane": [0.0, 0.0]}, "first_empty_level": {"shift_eV": -0.024, "share_near_a_fault": 0.24, "k_in_the_plane": [0.0, 0.0]}}, "TASK": {"perfect_gap_eV": 10.121, "narrowing_eV": 0.043, "last_filled_level": {"shift_eV": 0.013, "share_near_a_fault": 0.19, "k_in_the_plane": [0.0, 0.0]}, "first_empty_level": {"shift_eV": -0.03, "share_near_a_fault": 0.26, "k_in_the_plane": [0.0, 0.0]}}, "agreement_on_the_narrowing": "The methods agree on the sign. They span 0.008, or 21% of their mean size."}, "rise_in_an_electron's_potential_energy_across_the_fault_towards_the_cation_face_eV": {"r2SCAN": -0.183, "HSE06": -0.182, "PBEsol": -0.183, "LDA": -0.185}, "at_the_fault_r2SCAN": {"energy_for_each_cell_of_the_plane_meV": 18.8, "area_of_that_cell_ang2": 6.27, "on_the_coarser_mesh_mJ_per_m2": 48.1, "expansion_along_the_normal_ang": 0.008, "layers_by_cubic_or_hexagonal_stacking": "hhhhhhhhhhhchhhhhhhhhhh", "nearest_inequivalent_atoms": [{"element": "Be", "height_ang": -5.05, "stacking": "hexagonal", "neighbours_ang": "1 O at 1.616, 3 O at 1.633", "bader_charge_e": 1.76}, {"element": "O", "height_ang": -3.43, "stacking": "hexagonal", "neighbours_ang": "1 Be at 1.616, 3 Be at 1.633", "bader_charge_e": -1.76}, {"element": "Be", "height_ang": -2.93, "stacking": "hexagonal", "neighbours_ang": "1 O at 1.616, 3 O at 1.633", "bader_charge_e": 1.76}, {"element": "O", "height_ang": -1.31, "stacking": "hexagonal", "neighbours_ang": "1 Be at 1.616, 3 Be at 1.632", "bader_charge_e": -1.75}, {"element": "Be", "height_ang": -0.81, "stacking": "cubic", "neighbours_ang": "1 O at 1.621, 3 O at 1.632", "bader_charge_e": 1.76}, {"element": "O", "height_ang": 0.81, "stacking": "cubic", "neighbours_ang": "1 Be at 1.621, 3 Be at 1.635", "bader_charge_e": -1.76}, {"element": "Be", "height_ang": 1.32, "stacking": "hexagonal", "neighbours_ang": "1 O at 1.615, 3 O at 1.635", "bader_charge_e": 1.75}, {"element": "O", "height_ang": 2.93, "stacking": "hexagonal", "neighbours_ang": "1 Be at 1.615, 3 Be at 1.633", "bader_charge_e": -1.76}, {"element": "Be", "height_ang": 3.43, "stacking": "hexagonal", "neighbours_ang": "1 O at 1.616, 3 O at 1.633", "bader_charge_e": 1.76}, {"element": "O", "height_ang": 5.05, "stacking": "hexagonal", "neighbours_ang": "1 Be at 1.616, 3 Be at 1.633", "bader_charge_e": -1.76}]}, "perfect_crystal_r2SCAN": {"space_group": "P6_3mc (186)", "unstrained_cell_to_which_the_indices_refer": {"a_ang": 2.691, "b_ang": 2.691, "c_ang": 4.371, "alpha": 90.0, "beta": 90.0, "gamma": 120.0}, "bulk_modulus_at_fixed_shape_and_sites_GPa": 225, "unstrained_gap_eV": 8.56, "stress_xx_yy_zz_GPa_tension_positive": [-3.1, -3.1, -15.8], "atoms": [{"element": "O", "neighbours_ang": "1 Be at 1.617, 3 Be at 1.633", "bader_charge_e": -1.76}, {"element": "Be", "neighbours_ang": "1 O at 1.617, 3 O at 1.633", "bader_charge_e": 1.76}]}, "structure_r2SCAN": {"space_group": "R3m (160)", "cell_ang": [[2.691, 0.0, 0.0], [1.345, 2.33, 0.0], [-1.345, 0.777, 48.763]], "atoms_ang": ["Be 0.000 0.000 -0.004", "O 1.345 2.330 1.612", "Be 1.345 0.777 2.116", "O 1.345 0.777 3.732", "Be 1.345 2.330 4.236", "O 1.345 2.330 5.852", "Be 1.345 0.777 6.356", "O 1.345 0.777 7.972", "Be 1.345 2.330 8.476", "O 1.345 2.330 10.092", "Be 1.345 0.777 10.596", "O 1.345 0.777 12.212", "Be 1.345 2.330 12.716", "O 1.345 2.330 14.332", "Be 1.345 0.777 14.835", "O 1.345 0.777 16.452", "Be 1.345 2.330 16.955", "O 1.345 2.330 18.572", "Be 1.345 0.777 19.075", "O 1.345 0.777 20.691", "Be 1.345 2.330 21.195", "O 1.345 2.330 22.811", "Be 1.345 0.777 23.312", "O 1.345 0.777 24.933", "Be 0.000 1.554 25.442", "O 0.000 1.554 27.057", "Be 1.345 0.777 27.561", "O 1.345 0.777 29.177", "Be 0.000 1.554 29.681", "O 0.000 1.554 31.297", "Be 1.345 0.777 31.801", "O 1.345 0.777 33.417", "Be 0.000 1.554 33.920", "O 0.000 1.554 35.537", "Be 1.345 0.777 36.040", "O 1.345 0.777 37.656", "Be 0.000 1.554 38.160", "O 0.000 1.554 39.776", "Be 1.345 0.777 40.280", "O 1.345 0.777 41.896", "Be 0.000 1.554 42.400", "O 0.000 1.554 44.016", "Be 1.345 0.777 44.520", "O 1.345 0.777 46.136", "Be 0.000 1.554 46.640", "O 0.000 1.554 48.256"]}, "run_times": ["r²SCAN relaxation of the perfect crystal, in the DFT code (4 atoms): 10 s on 8 vCPUs (AMD EPYC).", "r²SCAN relaxation of a fault, with single points of it and of the perfect crystal, in the DFT code (46 atoms): 233 s on 16 vCPUs (Intel Xeon).", "HSE06 single points on r²SCAN's structures, in the DFT code (46 atoms): 302 s on 16 vCPUs (AMD EPYC).", "PBEsol search for the perfect crystal's volume, in the DFT code (4 atoms): 4 s on 8 vCPUs (AMD EPYC).", "PBEsol single points on r²SCAN's structures, in the DFT code (46 atoms): 46 s on 16 vCPUs (AMD EPYC).", "LDA search for the perfect crystal's volume, in the DFT code (4 atoms): 4 s on 8 vCPUs (AMD EPYC).", "LDA single points on r²SCAN's structures, in the DFT code (46 atoms): 88 s on 16 vCPUs (Intel Xeon 6975P-C).", "TASK single points on r²SCAN's structures, in the DFT code (46 atoms): 210 s on 16 vCPUs (Intel Xeon)."]}